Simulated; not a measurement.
{"formula": "La2Pd4Ge3As", "space_group": "P4mm", "property": "Bader charges", "method": {"name": "r²SCAN, with Bader's analysis of the density", "program": "our DFT code", "known_error": "In our tests on over 100 crystals, our DFT code's and VASP's mean charges of an element differed by 0.01 e in the median, and by about 0.3 e at most, in perchlorates, where our DFT code's match a calculation with all the electrons."}, "notes": ["Sites are numbered by element in the order of the structure's list, and are given only where an element's atoms differ by 0.05 e or more.", "A Bader charge is not an oxidation state: in a salt it's usually smaller, and in an alloy it also counts how the atoms share the space.", "Our own script averages the atoms' charges, and gives any maximum of the density on a bond between two like atoms of a non-metal or metalloid to those atoms.", "Electrons between the atoms, as in an electride, count as an atom's unless the density has a maximum there."], "values": {"mean_charges_e": {"La": 1.61, "Pd": -0.53, "Ge": -0.16, "As": -0.61}, "charges_of_unlike_sites_e": {"Pd1": -0.47, "Pd2": -0.6, "Ge1": -0.21, "Ge2": -0.23, "Ge3": -0.05}, "mean_basin_volumes_Å3": {"La": 21.7, "Pd": 19.2, "Ge": 18.1, "As": 20.6}}, "structure": {"cell": {"a": 4.369, "c": 10.213}, "sites": [["La", "1a", 0, 0, 0], ["La", "1b", 0.5, 0.5, 0.4952], ["Pd", "2c", 0.5, 0, 0.2485], ["Pd", "2c", 0.5, 0, 0.7479], ["Ge", "1a", 0, 0, 0.3759], ["Ge", "1a", 0, 0, 0.6206], ["Ge", "1b", 0.5, 0.5, 0.8678], ["As", "1b", 0.5, 0.5, 0.1149]], "relaxed_in": "r²SCAN", "starting_structure": "a calculated one, made by putting other elements into a structure from the Materials Project or the Crystallography Open Database and relaxing it with the learned potential PET-OMat"}, "ground_state": {"method": "r²SCAN", "program": "our DFT code", "energy_above_hull_meV_per_atom": 41, "magnetic_order": "none"}, "run_times": {"this_property": ["Our DFT code, r²SCAN single point with Bader charges (10 atoms, 432 k-points): 45 s on 4 vCPUs (AMD EPYC)."]}}